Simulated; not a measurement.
{"formula": "Cs3I2F", "space_group": "Cmcm", "property": "relaxed structure and formation energy", "method": {"name": "r²SCAN+rVV10", "program": "dft"}, "notes": ["A learned potential took the relaxation's first steps, and DFT finished it. No distortion of lower symmetry was looked for, except any that an order of spins or orbitals brings, so the crystal may be unstable against one.", "The values with spin–orbit coupling rest on a further run, with no atom moved. All the others leave it out.", "The hull is built from a list of measured and predicted phases of these elements, in the same method. Most of those were relaxed by a learned potential and then loosely by DFT, which in a few left the potential's cell as it was.", "A label such as Cs1 counts that element's sites, in the structure's order.", "The formation energy is relative to bcc Cs, solid I₂ and F₂ molecules.", "Our list of phases has no other structure of this formula, so none was compared.", "The gap of a halide in r²SCAN+rVV10 is typically 25 to 35% too narrow, by our tests.", "With spin–orbit coupling a gap in r²SCAN+rVV10 is usually too narrow, so it needn't be nearer the real one than the gap without."], "structure": {"cell": {"a": 4.819, "b": 25.782, "c": 8.559}, "sites": [["Cs", "4c", 0, 0.2058, 0.25], ["Cs", "8f", 0, 0.4148, 0.0111], ["I", "4c", 0, 0.007, 0.25], ["I", "4c", 0, 0.8242, 0.25], ["F", "4c", 0, 0.6491, 0.25]], "relaxed_in": "r²SCAN+rVV10", "before_relaxation": {"source": "a calculated one from the Alexandria database", "space_group": "Cmcm", "cell": {"a": 4.892, "b": 26.661, "c": 8.86}, "sites": [["Cs", "4c", 0, 0.2085, 0.25], ["Cs", "8f", 0, 0.4142, 0.0048], ["I", "4c", 0, 0.0056, 0.25], ["I", "4c", 0, 0.8256, 0.25], ["F", "4c", 0, 0.6508, 0.25]]}}, "values": {"formation_energy_eV_per_atom": -2.135, "energy_above_hull_meV_per_atom": 40, "cohesive_energy_eV_per_atom": 3.16, "band_gap_eV": 3.85, "gap_is_direct": true, "least_direct_gap_eV": 3.85, "density_g_per_cm3": 4.19, "volume_Å3_per_atom": 44.31, "magnetic_order": "none", "formation_energy_with_spin_orbit_eV_per_atom": -2.127, "band_gap_with_spin_orbit_eV": 3.69, "least_direct_gap_with_spin_orbit_eV": 3.69, "dimensions_of_bonding": 3, "is_polar": false, "nearest_neighbours_Å": {"Cs–F": 2.78, "Cs–I": 3.85}, "neighbours": {"Cs1": "2 F at 2.82 Å (117° apart) and 4 I (2 at 3.89 and 2 at 4.35 Å) [1 more I at 5.13 Å]", "Cs2": "1 F at 2.78 Å and 6 I (2 at 3.85, 2 at 3.93 and 2 at 3.95 Å)", "I1": "8 Cs (4 at 3.85 and 4 at 3.95 Å)", "I2": "8 Cs (2 at 3.89, 4 at 3.93 and 2 at 4.35 Å)", "F": "4 Cs (2 at 2.78 and 2 at 2.82 Å)"}, "lowest_mixture_of_other_formulas": [{"formula": "CsI", "space_group": "Pm-3m", "share_of_atoms": 0.667, "formation_energy_eV_per_atom": -1.802, "structure_is_from": "the Materials Project"}, {"formula": "CsF", "space_group": "Fm-3m", "share_of_atoms": 0.333, "formation_energy_eV_per_atom": -2.919, "structure_is_from": "the Materials Project"}], "energy_above_that_mixture_meV_per_atom": 40}, "notes_on_the_results": {"notes": ["The relaxed crystal is itself among the listed phases, one from Alexandria.", "No moments survive from a start with parallel spins.", "The band gap is direct, at Γ."], "on_the_method": {"known_error": "On compounds with a large volume per atom in our tests, it missed measured formation enthalpies by 0.06 eV per atom and volumes by 1.7% on average. Its competing phases and elements may have used any of our builds. Put on one zero, their energies agreed within 0.13 meV per atom in nine of ten, but about one magnetic run in fifty ended in another state."}}, "run_times": {"relaxation_and_ground_state": ["The learned potential PET-MAD, first guess at the structure, which DFT may not use (12 atoms): 9 s on 4 vCPUs (Intel Xeon).", "r²SCAN+rVV10 single point, 2 runs (12 atoms, 20 k-points): 20 s and 34 s (spin-polarised) on 4 vCPUs (Intel Xeon).", "r²SCAN+rVV10 relaxation, 2 runs (12 atoms): 15 s (20 k-points, 5 steps) and 23 s (135 k-points, 2 steps) on 16 vCPUs (Intel Xeon).", "r²SCAN+rVV10 single point with band energies (12 atoms, 20 k-points, bands at 64 k-points): 13 s on 16 vCPUs (Intel Xeon).", "r²SCAN+rVV10 single point with band energies (12 atoms, 20 k-points, bands at 5 k-points): 21 s on 4 vCPUs (Intel Xeon).", "r²SCAN+rVV10+SOC single point with band energies, 2 runs (12 atoms, 20 k-points): 19 s (bands at 10 k-points) and 27 s (with a search for the band edges over many further k-points) on 16 vCPUs (Intel Xeon).", "Together these used 31 vCPU-minutes."]}}